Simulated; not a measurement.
{"reaction": "ZrCl3(NH2) → ZrCl3 + NH2", "what": "Loss of NH2 from amidotrichlorozirconium as a radical, in the gas", "ligands": {"NH2": "amido"}, "about": "Each species is calculated as one uncharged molecule in vacuum, in its lowest form found, whatever its form in a real solid, liquid or vapour. Molecules are chosen to fill series, and some have never been made.", "series": ["Loss of NH2 from MCl3(NH2) as a radical, in the gas", "Loss of X from ZrCl3X as a radical, in the gas", "Loss of NH2 from Zr(NH2)Z3 as a radical, in the gas", "Loss of NH2 from Zr(NH2)ₙCl₄₋ₙ as a radical, in the gas"], "method": {"program": "The DFT code, in Gaussian basis sets, with all electrons and scalar relativity (X2C).", "structures": "Shapes, conformers and spins were searched with the learned potential OrbMol-v2. The lowest few of each spin were then relaxed in PBE0-D3(BJ), which also gave the harmonic vibrations. That used x2c-TZVPPall on C and H, and the energies' basis on other atoms.", "energies": "Single points on those structures, each with a search for lower electronic states, in x2c-TZVPPall (quadruple zeta from K on) with added diffuse functions, and with no counterpoise correction. Open shells are unrestricted, and so is a singlet where that lowers it. Each species has the spin that is lowest in ωB97M-V, which is the main method. ωB97M(2) is a double hybrid. Its second-order term can fail badly for a partly filled d shell, above all in the first row.", "CCSD(T)": "On restricted Hartree–Fock orbitals, in x2c-TZVPPall, plus MP2's change on going to x2c-QZVPPall with added diffuse functions. Hf to Hg instead have cc-pwCVTZ-PP and cc-pwCVQZ-PP, with core potentials. The valence is correlated, with any shells just under it, and the rest is frozen. It isn't extrapolated to a complete basis.", "thermal_terms": "An ideal gas at 1 bar, of rigid rotors with PBE0-D3(BJ)'s unscaled harmonic vibrations. The entropy of modes under about 100 cm⁻¹ is damped by Grimme's formula. Only one conformer counts, so entropies and free energies of floppy molecules are rough. All the methods share these terms, and the spin–orbit shift.", "charges_and_bond_orders": "Intrinsic charges and spin populations come from the DFT code's own form of intrinsic atomic orbitals, and bond orders are Wiberg–Mayer indices in similar orbitals.", "spin_orbit_coupling": "Its shift is that of self-consistent two-component PBE0, in a triple-zeta basis with spin–orbit core potentials on heavy atoms. A light degenerate radical has its first-order lowering instead, and a free F, Cl or Br atom has its hydride's shift plus that lowering (an atom's from the DFT code's built-in PBE atom)."}, "check_against_measurements": "This reaction counts as unchecked, as the check had too few cases like it. On 30 measured transition metals' bond enthalpies (nearly all to F, Cl or methyl, and none of them to Zr or Hf), ωB97M-V is off by a mean of 18 kJ/mol (4.8%), and passes the marks that were set beforehand.", "check_of_the_search": "Of 139 random reactions that were searched again, with 2.5 times the effort and other random starts, 0 of 263 species and 2 of 32 saddles came out over 4 kJ/mol lower. The largest fall in a barrier was 41 kJ/mol (13%). The reaction enthalpies moved by a mean of 0.1 kJ/mol (0.04%). That leaves out 1 whose repeat hadn't ended.", "products_less_reactants": {"enthalpy_at_298_K_kJ_per_mol": {"ωB97M-V": 414.5, "PBE0-D3(BJ)": 407.2, "r²SCAN-D4": 403.1, "ωB97M(2)": 416.4, "CCSD(T)": 412.9}, "agreement": "The 5 values agree on its sign. They span 13 kJ/mol, or 3% of ωB97M-V's.", "its_parts_kJ_per_mol": {"ωB97M-V electronic energy": 425.5, "spin–orbit shift": -0.1, "PBE0-D3(BJ) zero-point energy": -13.8, "heating to 298 K": 3.0}, "PBE0-D3(BJ)_entropy_at_298_K_J_per_mol_K": 142, "ωB97M-V_Gibbs_energy_at_1_bar_kJ_per_mol": {"298 K": 372, "500 K": 343, "700 K": 316}, "D3(BJ)_dispersion's_part_of_PBE0's_value_kJ_per_mol": 7.4}, "the_broken_bond_in_PBE0-D3(BJ)": {"ligand": "NH2", "distances_Å": {"Zr–N": 1.989}, "bond_order": 1.16, "relaxed_force_constant_N_per_m": 350, "ligand's_intrinsic_charge_e": -0.26, "ligand's_Bader_charge_e": -0.51, "electronic_energy_to_part_the_unrelaxed_fragments_kJ_per_mol": 440, "their_relaxation_afterwards_kJ_per_mol": {"the rest": -19, "the ligand": -3}}, "ceilings_on_the_rate": {"method": "A rough ceiling, as no path was searched: the equilibrium constant, times the rate at which the two products would rejoin if every collision of hard spheres 5 Å across did so, and at most kT/h. A barrier to rejoining, a change of spin or the need to line up makes the real rate lower, perhaps by powers of ten. It's the forward rate alone, in the high-pressure limit, so a small molecule at a reactor's pressure can be far slower, and a surface far faster. The rates aren't checked against measurements, and an error of 10 kJ/mol changes one 8-fold at 300 °C. The methods share their entropies, whose error can be tenfold too, and isn't in the spread.", "200 °C": {"log10_of_the_rate_per_s": {"ωB97M-V": -28.3, "PBE0-D3(BJ)": -27.5, "r²SCAN-D4": -27.1, "ωB97M(2)": -28.5, "CCSD(T)": -28.1}, "spread_across_methods_in_powers_of_ten": 1.5, "in_ωB97M-V": {"set_by": "the products' parting", "ΔH_kJ_per_mol": 413, "log10_of_the_prefactor_of_exp(−ΔH/RT)_per_s": 17.3}}, "300 °C": {"log10_of_the_rate_per_s": {"ωB97M-V": -20.4, "PBE0-D3(BJ)": -19.7, "r²SCAN-D4": -19.4, "ωB97M(2)": -20.6, "CCSD(T)": -20.3}, "spread_across_methods_in_powers_of_ten": 1.2, "in_ωB97M-V": {"set_by": "the products' parting", "ΔH_kJ_per_mol": 412, "log10_of_the_prefactor_of_exp(−ΔH/RT)_per_s": 17.1}}, "400 °C": {"log10_of_the_rate_per_s": {"ωB97M-V": -14.9, "PBE0-D3(BJ)": -14.3, "r²SCAN-D4": -14.0, "ωB97M(2)": -15.0, "CCSD(T)": -14.7}, "spread_across_methods_in_powers_of_ten": 1.0, "in_ωB97M-V": {"set_by": "the products' parting", "ΔH_kJ_per_mol": 410, "log10_of_the_prefactor_of_exp(−ΔH/RT)_per_s": 17.0}}}, "species": [{"species": "ZrCl3(NH2)", "name": "amidotrichlorozirconium", "formula": "H2Cl3NZr", "spin": "singlet", "starts_relaxed": {"by the learned potential": 24, "by DFT, until clearly higher": 3}, "in_PBE0-D3(BJ)": {"bonds_to_the_centre": [{"ligand": "Cl", "count": 3, "distances_Å": {"Zr–Cl": 2.336}, "bond_order": 1.02, "relaxed_force_constant_N_per_m": 224, "ligand's_intrinsic_charge_e": -0.36}, {"ligand": "NH2", "count": 1, "distances_Å": {"Zr–N": 1.989}, "bond_order": 1.16, "relaxed_force_constant_N_per_m": 350, "ligand's_intrinsic_charge_e": -0.26}], "angles_degrees": {"Cl–Zr–Cl": [109, 110, 115], "Cl–Zr–N": [107, 109]}, "centre's_charge_e": {"intrinsic": 1.34, "Bader": 2.4}, "dipole_moment_D": 2.8, "highest_filled_level_eV": -8.43, "orbital_gap_eV": 6.22, "zero_point_energy_kJ_per_mol": 72.8, "entropy_at_298_K_J_per_mol_K": 394, "strongest_harmonic_infrared_bands_[cm⁻¹,km/mol]": [[406, 135], [472, 213], [488, 73], [671, 121], [3554, 91]], "atoms_Å": "Zr 0.000 0.000 0.000; Cl 0.424 -2.231 -0.545; Cl -0.817 1.295 -1.764; Cl 1.948 0.984 0.854; N -1.391 -0.005 1.421; H -1.536 -0.750 2.090; H -2.056 0.737 1.597"}}, {"species": "ZrCl3", "name": "zirconium trichloride", "formula": "Cl3Zr", "spin": "doublet", "⟨S²⟩_in_ωB97M-V": 0.751, "starts_relaxed": {"by the learned potential": 16, "by DFT, until clearly higher": 5}, "in_PBE0-D3(BJ)": {"bonds_to_the_centre": [{"ligand": "Cl", "count": 3, "distances_Å": {"Zr–Cl": 2.327}, "bond_order": 1.03, "relaxed_force_constant_N_per_m": 235, "ligand's_intrinsic_charge_e": -0.36}], "angles_degrees": {"Cl–Zr–Cl": [120]}, "centre's_charge_e": {"intrinsic": 1.07, "Bader": 1.92}, "centre's_intrinsic_spin_population": 1.05, "dipole_moment_D": 0.0, "highest_filled_level_eV": -6.25, "orbital_gap_eV": 3.61, "zero_point_energy_kJ_per_mol": 8.6, "entropy_at_298_K_J_per_mol_K": 342, "strongest_harmonic_infrared_bands_[cm⁻¹,km/mol]": [[423, 245]], "atoms_Å": "Zr 0.000 0.000 0.000; Cl 0.529 -2.262 0.126; Cl -2.108 0.664 -0.728; Cl 1.581 1.598 0.600"}}, {"species": "NH2", "name": "aminyl radical", "formula": "H2N", "smiles": "[NH2]", "spin": "doublet", "⟨S²⟩_in_ωB97M-V": 0.753}], "run_times": ["search over shapes, conformers and spins, with the learned potential OrbMol-v2, 3 runs (3 to 7 atoms): 11 to 19 s each on 4 vCPUs (AMD EPYC).", "PBE0-D3(BJ) relaxations and vibrations, in the DFT code, 3 runs (3 to 7 atoms): 11 to 356 s each on 4 vCPUs (AMD EPYC).", "single points in four functionals, with PBE0's charges and bond orders, in the DFT code, 3 runs (3 to 7 atoms): 13 to 62 s each on 4 vCPUs (AMD EPYC).", "PBE0 single points without and with spin–orbit coupling, in the DFT code, 3 runs (3 to 7 atoms): 6 to 27 s each on 4 vCPUs (AMD EPYC).", "CCSD(T) in a triple-zeta basis, and MP2 in a quadruple-zeta one, in the DFT code (7 atoms): 28 s on 16 vCPUs (AMD EPYC).", "CCSD(T) in a triple-zeta basis, and MP2 in a quadruple-zeta one, in the DFT code (4 atoms): 82 s on 8 vCPUs (AMD EPYC).", "CCSD(T) in a triple-zeta basis, and MP2 in a quadruple-zeta one, in the DFT code (3 atoms): 6 s on 4 vCPUs (AMD EPYC).", "PBE0-D3(BJ) single points of the two unrelaxed fragments, in the DFT code (4 atoms): 15 s on 4 vCPUs (AMD EPYC)."]}